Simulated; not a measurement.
{"formula": "SrSnS3", "space_group": "Pnma", "property": "point defect", "of": {"defect": "N on S's site", "site": ["S", "4c", 0.4737, 0.25, 0.1043]}, "method": {"name": "HSE06 supercell at one k-point, with the atoms held where r²SCAN left them after a search in PBEsol, and corrected for its size", "program": "VASP 6.6.1, with our DFT code for the band gap and the permittivities, and pydefect 0.10.1 for the correction"}, "notes": ["Charges from +1 to −1 were calculated, in a supercell of 80 atoms whose images lie 11.4 Å apart. There, at one mean-value k-point, away from Γ, VASP relaxed twelve defect structures with PBEsol, and then, with r²SCAN, the best at each charge that the defect held. A relaxation stops, often at its first step in the second functional, once it is predicted to gain under 4 meV more in the first or 8 meV in the second, and that gain is counted. One that runs out of steps may have up to 50 meV left. The size correction (after Kumagai and Oba) uses a static permittivity of 14 to 20 by axis. Of three sites it is on the one that is lowest at a charge of −1, by 0.73 and 1.17 eV in PBEsol. Its other charges were started only there, and on another site its levels may differ.", "VASP then ran HSE06 on four of the defect's structures and on the perfect cell, with the atoms held. Those are the states that were stable in r²SCAN or might become so, and the hybrid hasn't tested any other charge. The valence-band top is the perfect cell's highest level, moved by r²SCAN's step from its k-point to the true top, and the gap of 1.6 eV is HSE06's by our DFT code. These values leave out spin–orbit coupling, which hardly changes the ground state's gap.", "Only the nearest neighbours are listed, so longer bonds may be left out.", "The remaining notes are on the crystal's structure and ground state.", "The gap in r²SCAN is typically 20 to 30% too narrow, by our tests."], "values": {"host_band_gap_eV": 1.61, "stable_charges": [1, -1], "transition_levels": [{"charges": "+1/-1", "above_valence_band_eV": 0.76, "below_conduction_band_eV": 0.85}]}, "structure": {"cell": {"a": 8.336, "b": 3.888, "c": 14.179}, "sites": [["Sr", "4c", 0.0754, 0.25, 0.1769], ["Sn", "4c", 0.3278, 0.25, 0.9422], ["S", "4c", 0.2039, 0.25, 0.785], ["S", "4c", 0.3472, 0.25, 0.5047], ["S", "4c", 0.4737, 0.25, 0.1043]], "relaxed_in": "r²SCAN", "starting_structure": "a calculated one from the Materials Project"}, "ground_state": {"method": "r²SCAN", "program": "our DFT code", "energy_above_hull_meV_per_atom": 4, "magnetic_order": "none"}, "notes_on_the_results": {"notes": ["As the Fermi level rises through the gap, the defect's charge goes from +1 to −1. (+1/−1) lies 0.76 eV above the valence-band top and 0.85 eV below the conduction-band bottom. It takes more than one electron at once (negative U), and there the charge 0 lies 0.13 eV higher.", "Counting from the valence-band top, the study from r²SCAN's energies, in the same gap, has (+1/0) at 0.66 eV; (0/−1) at 0.70 eV.", "At a charge of −1, it has 3 Sn at 2.14 to 2.19 Å and 1 Sr at 3.36 Å, where S had 3 Sn at 2.60 to 2.64 Å and 2 Sr at 3.22 to 3.48 Å (of which 1 Sr is now 3.86 Å away), and lies 0.5 Å off the site. At a charge of +1, it has 1 S at 1.82 Å and 3 Sn at 2.24 to 2.34 Å, where S had 3 Sn at 2.60 to 2.64 Å and 2 Sr at 3.22 to 3.48 Å (of which 2 Sr are now 4.14 to 4.76 Å away), and lies 1.3 Å off the site."], "on_the_method": {"known_error": "Only two deep acceptors' levels were checked, which were 0.06 and 0.13 eV deeper than measured."}}, "run_times": {"this_property": ["Our DFT code, r²SCAN single point (20 atoms, 24 k-points): 17 s on 4 vCPUs (AMD EPYC).", "Our DFT code, HSE06 single point with band energies (20 atoms, 32 k-points, bands at 4 k-points): 2.6 min on 32 vCPUs (AMD EPYC).", "Our DFT code, r²SCAN single point with band energies (20 atoms, 42 k-points, bands at 4 k-points): 23 s on 4 vCPUs (AMD EPYC).", "Our DFT code, r²SCAN DFPT Γ-point phonons, permittivity and Born charges with their ground state (20 atoms, 60 k-points, further k-points of its own for the field's response): 1.7 min on 16 vCPUs (AMD EPYC).", "pydefect, finite-size charge corrections, 20 runs: 2 to 5 s each on 4 vCPUs, summing to 54 s.", "Its runs, timed or not, include those on the perfect crystal, and the semilocal search for the defect's structures."]}}